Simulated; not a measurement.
{"formula": "NbSbO4", "space_group": "Pna2_1", "property": "the electronic and static permittivities, Born charges and optical vibrations at Γ", "method": {"name": "the dielectric response, starting from the crystal as relaxed in r²SCANh", "program": "our DFT code", "run_in": "r²SCANh", "by_quantity": ["birefringence: r²SCANh, of the electrons alone, at long wavelengths; in size", "refractive index: r²SCANh, of the electrons alone, at long wavelengths"], "in_general": "Perturbation theory gives the electronic permittivity and, except in most magnets, the Born charges. Where it can't take the ground state's functional, another stands in. Harmonic vibrations give the ions' part. Against measurements, r²SCAN's electronic permittivity was typically 5% off (HSE06's 2%), at worst 31% high or 66% low, and the top frequency 3%. Across 120 crystals, r²SCAN's static permittivity was typically 4% off below 20, and 21% above. Our DFT code gives the electrons' response and force constants. A repeat uses VASP. Our own scripts take slopes where runs give only forces or Berry phases, impose symmetry and sum rules, find the modes, and apply Gonze and Lee's formulas.", "caveats": ["Our DFT code calculated the response to a field and the vibrations at Γ by perturbation theory in r²SCANh, for the relaxed crystal. The force constants come from a coarser k-mesh than usual, and are corrected by the change that r²SCAN shows between the two. The field's k-mesh was a little too coarse. So the response is corrected by two thirds of the change that r²SCAN shows from that mesh to a converged one, since HSE06's electronic permittivity changed by about that share in our tests.", "Those differ slightly, which adds to the error of any difference between the runs, and can by itself fail a check."]}, "structure": {"cell": {"a": 5.552, "b": 4.92, "c": 11.887}, "sites": [["Nb", "4a", 0.1057, 0.0138, 0], ["Sb", "4a", 0.0411, 0.451, 0.2528], ["O", "4a", 0.0783, 0.704, 0.4367], ["O", "4a", 0.1376, 0.2195, 0.5374], ["O", "4a", 0.1476, 0.8337, 0.8359], ["O", "4a", 0.1715, 0.1666, 0.1463]], "relaxed_in": "r²SCANh", "starting_structure": "a measured one from the Crystallography Open Database"}, "values": {"electronic_permittivity": 5.27, "static_permittivity": 61.7, "refractive_index": 2.296, "birefringence": 0.033, "lowest_optical_vibration_at_Γ_in_cm⁻¹": 45, "highest_vibration_at_Γ_without_the_longitudinal_shift_in_cm⁻¹": 920, "highest_vibration_at_Γ_with_the_longitudinal_shift_in_cm⁻¹": 927}, "notes_on_the_results": {"notes": ["Our DFT code calculated the response to a field and the vibrations at Γ by perturbation theory in r²SCANh, for the relaxed crystal. The force constants come from a coarser k-mesh than usual, and are corrected by the change that r²SCAN shows between the two. The field's k-mesh was a little too coarse. So the response is corrected by two thirds of the change that r²SCAN shows from that mesh to a converged one, since HSE06's electronic permittivity changed by about that share in our tests. Uncorrected, its mean is 5.13.", "Electronic permittivity ε∞, with the ions held: 5.32 along a, 5.18 along b and 5.31 along c, with a mean of 5.27. Well below the gap and above the vibrations, the mean gives a refractive index of 2.296, and the birefringence is 0.033.", "Born charges in e, as means over directions: Nb +7.43 (principal values +6.56, +7.56 and +8.17), Sb +4.24 (principal values +3.24, +4.19 and +5.30), O1 −3.13 (principal values −5.58, −2.64 and −1.17), O2 −2.99 (principal values −6.17, −1.50 and −1.31), O3 −2.59 (principal values −3.65, −3.09 and −1.02), O4 −2.96 (principal values −5.30, −2.55 and −1.04). For a shift and a field along c they are +6.83, +4.82, −2.78, −1.51, −3.03 and −4.33.", "Static permittivity, with the ions free and the cell held: 26.8 along a, 36.8 along b and 121 along c, with a mean of 61.7. Of the 56.4 that the ions add to the mean, 21.8 comes from the vibration at 45 cm⁻¹ (kinetic energy 63% Sb, 20% O and 17% Nb) and 9.33 from that at 103 cm⁻¹ (49% O, 26% Sb and 25% Nb). The polar vibrations' mean frequency, weighted by what each adds and taken over inverse squares, is 67 cm⁻¹.", "Optical vibrations at Γ, without the longitudinal shift, run from 45 to 920 cm⁻¹, and number 69. The lowest one's kinetic energy is 63% Sb, 20% O and 17% Nb, and the highest one's 98% O. With the field that a long polar wave brings, the highest frequency in any direction is 927 cm⁻¹."]}, "run_times": {"this_calculation": ["Our DFT code, r²SCANh DFPT Γ-point phonons with their ground state (24 atoms, 18 k-points): 51 min on 16 vCPUs (AMD EPYC).", "Our DFT code, r²SCAN DFPT Γ-point phonons with their ground state, 2 runs (24 atoms): 39 s (18 k-points) and 91 s (36 k-points) on 16 vCPUs.", "Our DFT code, r²SCANh single point (24 atoms, 8 k-points): 35 s on 16 vCPUs (Intel Xeon).", "Our DFT code, r²SCANh DFPT permittivity and Born charges with their ground state (24 atoms, 8 k-points): 8.1 min on 16 vCPUs (Intel Xeon).", "Our DFT code, r²SCAN DFPT permittivity and Born charges with their ground state (24 atoms, 8 k-points): 2.3 min on 4 vCPUs (AMD EPYC).", "Our DFT code, r²SCAN DFPT permittivity and Born charges with their ground state (24 atoms, 36 k-points, further k-points of its own for the field's response): 47 s on 16 vCPUs (Intel Xeon).", "Together these used 17 vCPU-hours."]}}